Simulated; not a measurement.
{"what": "the O 1s, Hf 4f and Al 2p XPS lines at a defect", "defect": "interstitial H", "place": "1.9 Å into the amorphous Al₂O₃ from interface 2, amorphous HfO₂ over amorphous Al₂O₃", "stack": "amorphous HfO₂ on amorphous Al₂O₃", "series": ["XPS lines: interstitial H in a stack of amorphous HfO₂ on amorphous Al₂O₃, by its depth at interface 2, amorphous HfO₂ over amorphous Al₂O₃"], "model": "The clean cell has 250 atoms and is 11.0 × 11.0 Å in the plane. It repeats 12 Å of amorphous HfO₂ and 11 Å of amorphous Al₂O₃, with no vacuum. The periodic stack has 12 Å of amorphous HfO₂ and 11 Å of amorphous Al₂O₃, with two abrupt interfaces and no hydrogen. Both glasses were melted and quenched together, with walls to keep their cations from mixing, on the learned potential NEP89, and then annealed on the learned potential PET-MAD, while a restraint kept the layers from polarising along the normal. This one was chosen from 8 that r²SCAN relaxed, by their energies, gaps, built-in fields and odd coordinations. r²SCAN aged it by keeping whichever of 210 local disturbances lowered it, and relaxed its atoms and its period at a fixed area. It is one model of many possible local structures.", "method": "XPS binding energies by ΔSCF in VASP 6.6.1, with plane waves to 420 eV and PAW potentials, in the screened hybrid HSE06, the meta-GGA r²SCAN and the GGA PBEsol, each self-consistent. A binding energy is the total energy with one core electron taken from one atom, less the ground state's, with the atoms held. The valence electrons relax about the hole. The hole is spherical and has no spin, and the other core electrons are frozen, so there are no multiplets, spin–orbit splittings, satellites or widths. The structures were relaxed beforehand in our DFT code's HSE06. The runs have the one k-point (¼, ¼, ¼). The electron leaves the cell, and the hole's periodic images are removed by this study's own solution of Komsa and Pasquarello's model, with the layers' calculated optical permittivities. That leaves a lone hole at its nearest interface, with the thick layer on each side going on for ever, and with any layer of under 8.5 Å between them as it is. No layer has free carriers. The defect has the lowest form that a search found near its site, from starts that were built by rule or proposed by learned potentials. It's named as it was built, and its bonds show what it became. Only a few of the added and near atoms have a hole. Most near ones were picked for a bond to an added atom or for the largest change of their potential in our DFT code, so they aren't typical. Each charge has the spin that a search for lower electronic states found in our DFT code, and keeps it with the hole. Of the charges that stayed at the defect, those given are up to three that HSE06 has lowest as the Fermi level crosses the gap of amorphous HfO₂, with the one at its top, and the neutral one of a bare O vacancy. None under −4 was tried, and those over +4 only for some impurities and added protons. The defect's own images are removed by that model too, with static permittivities, and its cell is lined up with the clean stack at the far atoms. The PAW files are Al_GW, H, Hf_sv_GW and O. VASP's warning from BRMIX comes once, as a charged cell's run starts from neutral atoms' densities, and is harmless there. Where mixing didn't settle, a run went on by direct minimisation, and any error from FEXCP is that first try's.", "known_errors": "Against measurements, this study's HSE06 values (r²SCAN's at metals) were off on average by 0.32 eV (28.4%) in 55 shifts of atoms at interfaces or defects (with the right sign in 50 of the 51 of 0.3 eV or more), 0.33 eV (12.1%) in 16 shifts between layers (with the right sign in 16 of the 16 of 0.3 eV or more) and 0.42 eV (42% of a typical shift of 1 eV) in 38 lines counted from another element's or from a metal's Fermi level. Our marks are 25% with nine right signs in ten for each of the first two groups, and 0.5 eV for the third. By those, the first misses. Without GeO₂'s values, whose miss led us to change Ge's PAW file, the first group was 0.29 eV (26.6%) off, and the first misses. 49 more measured values have no calculated one. A measured peak's assignment to a bonding is itself often inferred, and some were measured on another shell, as Ga's and Ge's 3d. Of the shifts in the first two groups, O's 12 were 0.50 eV (32.1%) off. As a test of the frozen core, HSE06's shifts between gas molecules were set against all-electron ΔSCF in PySCF: O 1s was, on average over 15 shifts, 0.02 eV (1%) off; Hf 4f was, on average over 3 shifts, 0.29 eV (21%) too large; Al 2p was, on average over 2 shifts, 0.15 eV (12%) off. In r²SCAN, a cell of twice the area moved six shifts in three clean stacks by up to 0.04 eV (4% of a shift of 1 eV), and a 4 × 4 mesh of k-points by up to 0.01. A shift between two layers includes this model's interface dipole. Its error can only be judged from the band offsets, which have the functional's own error too. In our DFT code's HSE06 its barrier for electrons from amorphous HfO₂ into amorphous Al₂O₃, as a mean over its interfaces, is 0.35 eV (126%) under the difference of their measured barriers on Si, and has the opposite sign, so which side's band edge is the higher is probably wrong here. Over this study's defects the size checks average 0.02, 0.03 and 0.07 eV at charges 0, ±1 and ±2 (about 9, 3 and 6% of the initial-state changes), though far-reaching forms have none. At ±3 and ±4, where few have one, the correction for the defect's images averages 0.4 eV (25%). No higher charge has one, so those are the least sure. ", "conventions": "A shift is positive where the binding energy is higher, and counts from a layer's mean line in the clean stack: O 1s and Hf 4f from that of the amorphous HfO₂ and O 1s and Al 2p from that of the amorphous Al₂O₃. A mean line is that of the layer's regular inner atoms, with their mean initial state and the mean screening of up to three of them. A shift's initial-state part is that of the core's Kohn–Sham level in the ground state, and its final-state part is the rest, which comes from how the hole is screened. Where both layers have an element, each atom's shift counts from the layer in which it lies. No shift between the two layers is given, since this model's interface dipole is probably far from a real stack's. Each binding energy is calculated as a difference from the same line in a gas, and put on an absolute scale by the measured O 1s at 539.9 eV in H₂O (as given in Huang, J. Chem. Theory Comput., 20, 7990, 2024) and Al 2p at 79.33 eV in Al(C₅H₇O₂)₃ (as given in Schaaf, Lawrence Berkeley Laboratory preprint LBL-4176, 1975, on an old scale that is probably about 0.2 eV low). A shift uses no measured value. The valence edge of amorphous HfO₂ is its bulk's, at the layer's middle in the clean stack, in each functional's own bands, and a crystal's includes spin–orbit coupling. Its distance from this cell's last filled level is our DFT code's, with r²SCAN's for PBEsol. A measurement from the Fermi level is higher by that level's height over the edge. An IAO charge is an atom's charge in our DFT code's intrinsic atomic orbitals, in HSE06, without the hole. Atoms keep their numbers in the clean stack. A depth counts from the plane that divides two layers, which an interface's own atoms can lie on either side of. Interface 1 is amorphous HfO₂ under amorphous Al₂O₃. Interface 2 is amorphous HfO₂ over amorphous Al₂O₃. Added atoms follow the last. A change is an atom's binding energy with the defect, less its own in the clean stack. Places in Å count from the defect's centre, with z across the layers. A size check is what a cell of twice the area, relaxed again, would add to a line's initial-state part, going by the potential at that atom in our DFT code's HSE06. The values don't include it.", "mean_lines_of_the_clean_stack": [{"line": "Hf 4f", "layer": "amorphous HfO₂", "inner_atoms": 21, "of_which_a_hole_counts_in_the_mean": 3, "shift_eV": "the zero", "Hf 4f binding energy from the valence edge of amorphous HfO₂, less that of gaseous HfF₄ from the vacuum, eV": {"HSE06": -11.55, "r²SCAN": -10.76, "PBEsol": -10.48}, "standard_deviation_of_their_initial_state_shifts_in_PBEsol_eV": 0.24, "slope_of_the_layer's_initial_state_shifts_along_z_in_PBEsol_eV_per_nm": 0.04, "part of the line that is screening by the other layers, in the continuum model, eV": 0.04}, {"line": "O 1s", "layer": "amorphous HfO₂", "inner_atoms": 39, "of_which_a_hole_counts_in_the_mean": 3, "shift_eV": "the zero", "O 1s binding energy from the valence edge of amorphous HfO₂, eV": {"HSE06": 527.45, "r²SCAN": 528.19, "PBEsol": 528.61}, "standard_deviation_of_their_initial_state_shifts_in_PBEsol_eV": 0.29, "slope_of_the_layer's_initial_state_shifts_along_z_in_PBEsol_eV_per_nm": 0.04, "part of the line that is screening by the other layers, in the continuum model, eV": 0.04}, {"line": "Al 2p", "layer": "amorphous Al₂O₃", "inner_atoms": 23, "of_which_a_hole_counts_in_the_mean": 3, "shift_eV": "the zero", "Al 2p binding energy on a scale that puts the mean O 1s line of the amorphous Al₂O₃ at 531 eV, eV": {"HSE06": 74.7, "r²SCAN": 74.63, "PBEsol": 74.56}, "standard_deviation_of_their_initial_state_shifts_in_PBEsol_eV": 0.25, "slope_of_the_layer's_initial_state_shifts_along_z_in_PBEsol_eV_per_nm": -0.36, "part of the line that is screening by the other layers, in the continuum model, eV": -0.05}, {"line": "O 1s", "layer": "amorphous Al₂O₃", "inner_atoms": 39, "of_which_a_hole_counts_in_the_mean": 3, "shift_eV": "the zero", "standard_deviation_of_their_initial_state_shifts_in_PBEsol_eV": 0.45, "slope_of_the_layer's_initial_state_shifts_along_z_in_PBEsol_eV_per_nm": -0.36, "part of the line that is screening by the other layers, in the continuum model, eV": -0.07}], "the_same_atoms_in_the_clean_stack": [{"atom": "O174", "place": "2.8 Å into the amorphous Al₂O₃ from interface 2", "bonds_angstrom": {"Al143": 1.791, "Al135": 1.866, "Al139": 1.896}, "bond_angles_degrees": [97, 126, 135], "iao_charge": -0.89, "O 1s shift, eV": {"HSE06": -0.21, "r²SCAN": -0.23, "PBEsol": -0.21}, "parts_of_PBEsol's_shift_eV": {"initial_state": -0.26, "final_state": 0.05}}, {"atom": "Hf30", "place": "0.8 Å into the amorphous HfO₂ from interface 2", "bonds_angstrom": {"O62": 1.967, "O187": 1.979, "O109": 2.018, "O177": 2.041, "O102": 2.127}, "iao_charge": 1.62, "Hf 4f shift, eV": {"HSE06": 0.06, "r²SCAN": 0.03, "PBEsol": 0.04}, "parts_of_PBEsol's_shift_eV": {"initial_state": -0.16, "final_state": 0.2}}, {"atom": "Al143", "place": "2.1 Å into the amorphous Al₂O₃ from interface 2", "bonds_angstrom": {"O230": 1.783, "O174": 1.791, "O239": 1.837, "O203": 1.959, "O68": 1.988}, "iao_charge": 1.3, "Al 2p shift, eV": {"HSE06": 0.14, "r²SCAN": 0.12, "PBEsol": 0.1}, "parts_of_PBEsol's_shift_eV": {"initial_state": 0.24, "final_state": -0.14}}], "with_the_defect": [{"charge": "+1", "net_spin_moment_mu_B": 0, "Fermi levels at which our DFT code's HSE06 has it lowest of the charges that stayed at the defect, in eV over the valence edge of amorphous HfO₂ where that layer comes nearest, in a gap of 5.55 eV": [0.0, 3.45], "place": "1.9 Å into the amorphous Al₂O₃ from interface 2", "new_bonds_angstrom": {"O174–H251": 0.96}, "broken_bonds_angstrom": {"Al139–O174": 2.32}, "atoms_with_a_hole": [{"atom": "O174", "which": "bonded to the added H", "place": "2.6 Å into the amorphous Al₂O₃ from interface 2", "bonds_angstrom": {"H251": 0.965, "Al143": 1.893, "Al135": 1.993}, "bond_angles_degrees": [96, 102, 109], "iao_charge": -0.74, "O 1s shift, eV": {"HSE06": 2.53, "r²SCAN": 2.47, "PBEsol": 2.31}, "parts_of_PBEsol's_shift_eV": {"initial_state": 1.91, "final_state": 0.4}, "change_eV": {"HSE06": 2.73, "r²SCAN": 2.7, "PBEsol": 2.53}, "parts_of_PBEsol's_change_eV": {"initial_state": 2.16, "final_state": 0.37}, "size_check_eV": -0.03}, {"atom": "Hf30", "which": "6.0 Å from the defect's centre", "place": "0.8 Å into the amorphous HfO₂ from interface 2", "bonds_angstrom": {"O62": 1.969, "O187": 1.99, "O109": 2.012, "O177": 2.045, "O102": 2.114}, "iao_charge": 1.63, "Hf 4f shift, eV": {"HSE06": 0.2, "r²SCAN": 0.17, "PBEsol": 0.17}, "parts_of_PBEsol's_shift_eV": {"initial_state": -0.03, "final_state": 0.2}, "change_eV": {"HSE06": 0.14, "r²SCAN": 0.13, "PBEsol": 0.12}, "parts_of_PBEsol's_change_eV": {"initial_state": 0.13, "final_state": -0.01}, "size_check_eV": 0.03}, {"atom": "Al143", "which": "2.3 Å from the defect's centre", "place": "2.1 Å into the amorphous Al₂O₃ from interface 2", "bonds_angstrom": {"O230": 1.766, "O239": 1.81, "O174": 1.893, "O203": 1.931, "O68": 1.939}, "iao_charge": 1.32, "Al 2p shift, eV": {"HSE06": 0.92, "r²SCAN": 0.88, "PBEsol": 0.81}, "parts_of_PBEsol's_shift_eV": {"initial_state": 0.94, "final_state": -0.13}, "change_eV": {"HSE06": 0.78, "r²SCAN": 0.76, "PBEsol": 0.71}, "parts_of_PBEsol's_change_eV": {"initial_state": 0.7, "final_state": 0.01}, "size_check_eV": 0.0}], "near_atoms_angstrom": {"H251": [0.0, 0.0, 0.0], "O174": [0.57, -0.38, -0.68], "Al143": [2.28, 0.26, -0.17], "O235": [-0.41, 1.91, -1.21], "O214": [-0.72, 0.12, 2.34], "Al135": [0.92, -2.3, -0.23], "O189": [0.05, -2.1, 1.36], "Al139": [-0.62, 0.6, -2.4], "O230": [2.08, 0.31, 1.58], "O203": [1.94, 2.16, -0.08], "Al144": [-1.79, 1.53, 1.85], "O68": [2.57, -1.66, -0.07], "O112": [-2.37, 0.67, -1.98], "O108": [-0.28, 2.75, 1.77], "O185": [-0.11, -0.9, -3.16], "Hf38": [-1.95, -1.54, 2.24], "O202": [-3.07, -0.1, 1.43], "Hf30": [5.03, 1.79, 2.69]}, "PBEsol's initial-state changes of the near atoms' lines, with no hole, eV": {"O174 1s": 2.16, "Al143 2p": 0.7, "O235 1s": 0.63, "O214 1s": 0.26, "Al135 2p": 0.44, "O189 1s": 0.27, "Al139 2p": 0.51, "O230 1s": 0.32, "O203 1s": 0.33, "Al144 2p": 0.12, "O68 1s": 0.51, "O112 1s": 0.44, "O108 1s": 0.22, "O185 1s": 0.76, "Hf38 4f": 0.21, "O202 1s": 0.16}}, {"charge": "−1", "net_spin_moment_mu_B": 0, "Fermi levels at which our DFT code's HSE06 has it lowest of the charges that stayed at the defect, in eV over the valence edge of amorphous HfO₂ where that layer comes nearest, in a gap of 5.55 eV": [3.47, 5.55], "place": "2.3 Å into the amorphous HfO₂ from interface 2", "new_bonds_angstrom": {"Hf8–O90": 2.27, "Hf30–H251": 1.98, "Hf35–H251": 2.0}, "broken_bonds_angstrom": {"Hf28–O90": 2.84}, "atoms_with_a_hole": [{"atom": "O174", "which": "7.6 Å from the defect's centre", "place": "2.8 Å into the amorphous Al₂O₃ from interface 2", "bonds_angstrom": {"Al143": 1.795, "Al135": 1.873, "Al139": 1.891}, "bond_angles_degrees": [97, 126, 135], "iao_charge": -0.89, "O 1s shift, eV": {"HSE06": -0.33, "r²SCAN": -0.35, "PBEsol": -0.33}, "parts_of_PBEsol's_shift_eV": {"initial_state": -0.37, "final_state": 0.04}, "change_eV": {"HSE06": -0.12, "r²SCAN": -0.12, "PBEsol": -0.12}, "parts_of_PBEsol's_change_eV": {"initial_state": -0.11, "final_state": -0.01}}, {"atom": "Hf30", "which": "bonded to the added H", "place": "0.9 Å into the amorphous HfO₂ from interface 2", "bonds_angstrom": {"H251": 1.975, "O62": 2.0, "O109": 2.015, "O187": 2.034, "O177": 2.081, "O102": 2.162}, "iao_charge": 1.52, "Hf 4f shift, eV": {"HSE06": -0.56, "r²SCAN": -0.55, "PBEsol": -0.52}, "parts_of_PBEsol's_shift_eV": {"initial_state": -0.61, "final_state": 0.09}, "change_eV": {"HSE06": -0.63, "r²SCAN": -0.58, "PBEsol": -0.56}, "parts_of_PBEsol's_change_eV": {"initial_state": -0.46, "final_state": -0.1}}, {"atom": "Al143", "which": "6.4 Å from the defect's centre", "place": "2.1 Å into the amorphous Al₂O₃ from interface 2", "bonds_angstrom": {"O230": 1.78, "O174": 1.795, "O239": 1.841, "O203": 1.966, "O68": 1.978}, "iao_charge": 1.3, "Al 2p shift, eV": {"HSE06": 0.02, "r²SCAN": 0.0, "PBEsol": -0.01}, "parts_of_PBEsol's_shift_eV": {"initial_state": 0.12, "final_state": -0.13}, "change_eV": {"HSE06": -0.12, "r²SCAN": -0.12, "PBEsol": -0.11}, "parts_of_PBEsol's_change_eV": {"initial_state": -0.11, "final_state": 0.0}}], "near_atoms_angstrom": {"H251": [0.0, 0.0, 0.0], "Hf30": [-1.37, -0.17, -1.41], "Hf35": [1.19, 1.6, -0.18], "O229": [-0.13, 1.69, 1.51], "O62": [-0.01, 1.19, -1.96], "O109": [-1.11, -2.08, -0.83], "O198": [2.42, -0.04, -0.68], "O102": [-2.62, -0.25, 0.35], "O84": [-0.73, -1.45, 2.25], "Hf21": [-1.29, 0.53, 2.78], "Hf7": [-2.28, -2.11, 1.08], "O70": [2.59, -1.14, 2.12], "O199": [0.45, 3.56, -0.3], "O177": [-1.12, -0.98, -3.31], "Al144": [2.79, -0.4, -2.39], "Hf20": [-1.23, 3.33, 1.11], "O222": [2.82, 2.33, 0.73], "Al143": [-4.32, -1.69, -4.37], "O174": [5.18, -2.34, -5.1]}, "PBEsol's initial-state changes of the near atoms' lines, with no hole, eV": {"Hf30 4f": -0.46, "Hf35 4f": -0.19, "O229 1s": -0.36, "O62 1s": -0.43, "O109 1s": -0.17, "O198 1s": -0.3, "O102 1s": -0.17, "O84 1s": -0.16, "Hf21 4f": -0.19, "Hf7 4f": -0.13, "O70 1s": -0.12, "O199 1s": -0.3, "O177 1s": -0.38, "Al144 2p": -0.19, "Hf20 4f": -0.33, "O222 1s": -0.23}}], "agreement_of_the_functionals_on_the_changes": {"margin": 0.1, "all methods": {"on_each_atom's_sign": {"agree": 6, "disagree": 0}, "on_each_pair's_order": {"agree": 14, "disagree": 0, "too_close_to_tell": 1}}, "r²SCAN against HSE06": {"on_each_atom's_sign": {"agree": 6, "disagree": 0}, "on_each_pair's_order": {"agree": 14, "disagree": 0, "too_close_to_tell": 1}, "mean_difference": -0.00167, "mean_absolute_difference_as_percent_of_the_mean_size": 2.4, "mean_absolute_difference_in_changes_between_atoms_as_percent_of_their_mean_size": 2.4}, "PBEsol against HSE06": {"on_each_atom's_sign": {"agree": 6, "disagree": 0}, "on_each_pair's_order": {"agree": 14, "disagree": 0, "too_close_to_tell": 1}, "mean_difference": -0.035, "mean_absolute_difference_as_percent_of_the_mean_size": 8.2, "mean_absolute_difference_in_changes_between_atoms_as_percent_of_their_mean_size": 8.1}}, "median minutes for one hole on 32 CPUs, with each functional starting from the last one's orbitals": {"PBEsol": 5.0, "r²SCAN": 4.3, "HSE06": 31.6}, "run_times": ["single points of the ground state in VASP, in PBEsol, then r²SCAN, then HSE06, 3 runs (250 to 251 atoms): 2,597 to 3,298 s each on 32 vCPUs (Intel Xeon).", "single points with a core hole in VASP, in PBEsol, then r²SCAN, then HSE06, 21 runs (250 to 251 atoms): 1,602 to 3,916 s each on 32 vCPUs (AMD EPYC, Intel Xeon)."]}